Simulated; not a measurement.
{"material": "amorphous Mg₀.₅Si₀.₅O₁.₂₉N₀.₁₄ on GaN", "family": "amorphous insulators on GaN and silicon carbide", "design": {"channel": "GaN", "host": "Mg", "guest": "Si", "share": 0.5, "nitrogen": 0.1}, "what": "one periodic stack of amorphous Mg₀.₅Si₀.₅O₁.₂₉N₀.₁₄ and GaN(0001), with two interfaces", "formula": "Ga120Mg27H18N128O78Si27", "method": "Quenched from the melt with the learned potential PET-MAD, and partly relaxed in r²SCAN with the channel's inner planes held. The barriers use this stack's line-up, HSE06 edges for the channel, and dielectric-dependent PBE0 edges for the vibrating glass. The channel is two mirrored halves, whose backs are capped with hydrogen and face each other across a gap.", "check_against_measurements": {"summary": "Barriers for holes were compared with 18 photoemission values from three groups, mostly of simple oxides on GaN. A change of insulator within one group's values was 0.63 eV off, against 1.03 eV for predicting no change, but among the metal oxides alone it was hardly better than predicting no change. Barriers for electrons failed the same check (1.6 eV off, no better than no change), and oxynitrides, the interface's own dipole and the other properties are unchecked.", "properties": {"barrier for holes": {"bar": "missed, with an error in a change of 0.63 eV, where 0.5 was allowed and predicting no change gives 1.03", "least_change_taken_as_resolved": "0.65 eV"}}, "failed": {"barrier for electrons": "an error in a change of 1.63 eV, against a bar of 0.50 and 1.60 for predicting no change"}}, "known_limit": "Against 12 measured cases on GaN and SiC, ten of this method's conduction edges were within about 0.8 eV, as often high as low. MgO's was about 3 eV too low, and that of an oxide of Al and Ti 1.5 eV too high. So a change in the barrier for electrons between insulators was no better than predicting none.", "caveats": ["By our own rule, a cell is partly crystallised if its cations' strongest Bragg peak is over half a perfect crystal's. Glassy ones have 0.15 to 0.4 of it, and some lie between.", "The hybrid's gaps of these glasses can miss those of real films by about 2 eV either way. Silica's is 9.9 eV against a measured 8.9 (Afanas'ev and Stesmans, 2000), and MgO's barriers on GaN are 2.3 eV for holes and 0.1 for electrons, against a measured 1.2 and 2.8 (Supardan and colleagues, 2019)."], "why_null": "On GaN, this method put the conduction edge about 3 eV too low for MgO, and 1.5 eV too high for an oxide of Al and Ti, so it gives no barrier for electrons for insulators like those.", "against_photoemission": "This very pair wasn't compared. In the check's MgO on GaN, the insulator's conduction edge over the channel's valence edge is 2.91 eV below one group's measured value, and the barrier for holes is 1.12 eV above one group's measured value. In the check's SiO₂ on GaN, the barrier for holes is within 0.1 eV of the median of 2 series of measurements (whose values span 1.2 eV). Nitrogen moves the valence edge, and this design may miss by another amount.", "quench_ps": 13.8, "partly_crystallised": false, "strongest_bragg_peak_of_the_cations": 0.242, "barriers_ev": {"electrons": null, "holes": 1.368}, "r2scan_gap_at_one_k_point_ev": 1.539, "largest_force_left_ev_angstrom": 0.096, "structure_from_learned_potential": {"lattice_angstrom": [[9.567, 5.524, 0.0], [-9.567, 5.524, 0.0], [0.0, 0.0, 46.973]], "sites_fractional": [["Ga", 0.0027, 0.5018, 0.5965], ["Ga", 0.1731, 0.8339, 0.5946], ["Ga", 0.0082, 0.9987, 0.6002], ["Ga", 0.1712, 0.3418, 0.5985], ["Ga", 0.3347, 0.6677, 0.5949], ["Ga", 0.3446, 0.1663, 0.5977], ["Ga", 0.5023, 0.5022, 0.5988], ["Ga", 0.6746, 0.8391, 0.5955], ["Ga", 0.5029, 0.9961, 0.5982], ["Ga", 0.6691, 0.3418, 0.5973], ["Ga", 0.8431, 0.6721, 0.5941], ["Ga", 0.8454, 0.1715, 0.5991], ["N", 0.1677, 0.6646, 0.582], ["N", 0.341, 0.0005, 0.5825], ["N", 0.1741, 0.1709, 0.5871], ["N", 0.3377, 0.5021, 0.5836], ["N", 0.505, 0.8341, 0.5828], ["N", 0.5028, 0.3382, 0.5833], ["N", 0.6721, 0.6688, 0.5845], ["N", 0.8448, 0.0052, 0.5843], ["N", 0.6722, 0.1698, 0.5872], ["N", 0.8374, 0.5028, 0.582], ["N", 0.0074, 0.8379, 0.5822], ["N", 0.0045, 0.3365, 0.5833], ["Ga", 0.1661, 0.6658, 0.5411], ["Ga", 0.3347, 0.0005, 0.5415], ["Ga", 0.1675, 0.1671, 0.5435], ["Ga", 0.3337, 0.4996, 0.5421], ["Ga", 0.5004, 0.8338, 0.5415], ["Ga", 0.5003, 0.3343, 0.5421], ["Ga", 0.6665, 0.6662, 0.5421], ["Ga", 0.836, 0.0015, 0.5425], ["Ga", 0.6677, 0.1671, 0.5433], ["Ga", 0.834, 0.5, 0.5412], ["Ga", 0.001, 0.8347, 0.5413], ["Ga", 0.0006, 0.3337, 0.5421], ["N", 0.0, 0.5, 0.5284], ["N", 0.1667, 0.8333, 0.5284], ["N", 0.0, 0.0, 0.5284], ["N", 0.1667, 0.3333, 0.5284], ["N", 0.3333, 0.6667, 0.5284], ["N", 0.3333, 0.1667, 0.5284], ["N", 0.5, 0.5, 0.5284], ["N", 0.6667, 0.8333, 0.5284], ["N", 0.5, 0.0, 0.5284], ["N", 0.6667, 0.3333, 0.5284], ["N", 0.8333, 0.6667, 0.5284], ["N", 0.8333, 0.1667, 0.5284], ["Ga", 0.0, 0.5, 0.4867], ["Ga", 0.1667, 0.8333, 0.4867], ["Ga", 0.0, 0.0, 0.4867], ["Ga", 0.1667, 0.3333, 0.4867], ["Ga", 0.3333, 0.6667, 0.4867], ["Ga", 0.3333, 0.1667, 0.4867], ["Ga", 0.5, 0.5, 0.4867], ["Ga", 0.6667, 0.8333, 0.4867], ["Ga", 0.5, 0.0, 0.4867], ["Ga", 0.6667, 0.3333, 0.4867], ["Ga", 0.8333, 0.6667, 0.4867], ["Ga", 0.8333, 0.1667, 0.4867], ["N", 0.1667, 0.6667, 0.4731], ["N", 0.3333, 1.0, 0.4731], ["N", 0.1667, 0.1667, 0.4731], ["N", 0.3333, 0.5, 0.4731], ["N", 0.5, 0.8333, 0.4731], ["N", 0.5, 0.3333, 0.4731], ["N", 0.6667, 0.6667, 0.4731], ["N", 0.8333, 1.0, 0.4731], ["N", 0.6667, 0.1667, 0.4731], ["N", 0.8333, 0.5, 0.4731], ["N", 0.0, 0.8333, 0.4731], ["N", 1.0, 0.3333, 0.4731], ["Ga", 0.1667, 0.6667, 0.4314], ["Ga", 0.3333, 1.0, 0.4314], ["Ga", 0.1667, 0.1667, 0.4314], ["Ga", 0.3333, 0.5, 0.4314], ["Ga", 0.5, 0.8333, 0.4314], ["Ga", 0.5, 0.3333, 0.4314], ["Ga", 0.6667, 0.6667, 0.4314], ["Ga", 0.8333, 1.0, 0.4314], ["Ga", 0.6667, 0.1667, 0.4314], ["Ga", 0.8333, 0.5, 0.4314], ["Ga", 0.0, 0.8333, 0.4314], ["Ga", 1.0, 0.3333, 0.4314], ["N", 0.0, 0.5, 0.4178], ["N", 0.1667, 0.8333, 0.4178], ["N", 0.0, 0.0, 0.4178], ["N", 0.1667, 0.3333, 0.4178], ["N", 0.3333, 0.6667, 0.4178], ["N", 0.3333, 0.1667, 0.4178], ["N", 0.5, 0.5, 0.4178], ["N", 0.6667, 0.8333, 0.4178], ["N", 0.5, 0.0, 0.4178], ["N", 0.6667, 0.3333, 0.4178], ["N", 0.8333, 0.6667, 0.4178], ["N", 0.8333, 0.1667, 0.4178], ["Ga", 0.0, 0.5, 0.3761], ["Ga", 0.1667, 0.8333, 0.3761], ["Ga", 0.0, 0.0, 0.3761], ["Ga", 0.1667, 0.3333, 0.3761], ["Ga", 0.3333, 0.6667, 0.3761], ["Ga", 0.3333, 0.1667, 0.3761], ["Ga", 0.5, 0.5, 0.3761], ["Ga", 0.6667, 0.8333, 0.3761], ["Ga", 0.5, 0.0, 0.3761], ["Ga", 0.6667, 0.3333, 0.3761], ["Ga", 0.8333, 0.6667, 0.3761], ["Ga", 0.8333, 0.1667, 0.3761], ["N", 0.1667, 0.6667, 0.3625], ["N", 0.3333, 1.0, 0.3625], ["N", 0.1667, 0.1667, 0.3625], ["N", 0.3333, 0.5, 0.3625], ["N", 0.5, 0.8333, 0.3625], ["N", 0.5, 0.3333, 0.3625], ["N", 0.6667, 0.6667, 0.3625], ["N", 0.8333, 1.0, 0.3625], ["N", 0.6667, 0.1667, 0.3625], ["N", 0.8333, 0.5, 0.3625], ["N", 0.0, 0.8333, 0.3625], ["N", 1.0, 0.3333, 0.3625], ["H", 0.3333, 1.0, 0.3408], ["H", 0.1667, 0.1667, 0.3408], ["H", 0.3333, 0.5, 0.3408], ["H", 0.5, 0.8333, 0.3408], ["H", 0.6667, 0.6667, 0.3408], ["H", 0.6667, 0.1667, 0.3408], ["H", 0.8333, 0.5, 0.3408], ["H", 0.0, 0.8333, 0.3408], ["H", 1.0, 0.3333, 0.3408], ["Ga", 0.9962, 0.4988, 0.0005], ["Ga", 0.1656, 0.8316, 0.9998], ["Ga", 0.9953, 0.0107, 0.9998], ["Ga", 0.1705, 0.3371, 0.9977], ["Ga", 0.3247, 0.6601, 0.0014], ["Ga", 0.3388, 0.1689, 0.0065], ["Ga", 0.5045, 0.5164, 0.9978], ["Ga", 0.6581, 0.8435, 0.001], ["Ga", 0.5168, 0.9949, 0.9999], ["Ga", 0.6698, 0.3391, 0.0006], ["Ga", 0.8377, 0.6807, 0.9996], ["Ga", 0.8111, 0.145, 0.9974], ["N", 0.1605, 0.6648, 0.014], ["N", 0.3403, 0.9993, 0.0106], ["N", 0.1709, 0.1701, 0.0124], ["N", 0.3311, 0.4976, 0.0143], ["N", 0.4819, 0.8192, 0.0169], ["N", 0.5025, 0.3426, 0.0119], ["N", 0.6715, 0.6778, 0.0134], ["N", 0.8347, 1.0, 0.0163], ["N", 0.6658, 0.1748, 0.015], ["N", 0.8343, 0.5102, 0.0133], ["N", 0.0064, 0.8463, 0.0127], ["N", 0.9971, 0.3285, 0.0111], ["Ga", 0.1664, 0.6658, 0.0555], ["Ga", 0.3349, 0.9977, 0.0552], ["Ga", 0.165, 0.1674, 0.0555], ["Ga", 0.3332, 0.4997, 0.0552], ["Ga", 0.4982, 0.8312, 0.0566], ["Ga", 0.5028, 0.3372, 0.0554], ["Ga", 0.6676, 0.6688, 0.0548], ["Ga", 0.8332, 0.0003, 0.0562], ["Ga", 0.6678, 0.1677, 0.0555], ["Ga", 0.8341, 0.5019, 0.0551], ["Ga", 0.0002, 0.8352, 0.0548], ["Ga", 0.9992, 0.3315, 0.0536], ["N", 0.0, 0.5, 0.0689], ["N", 0.1667, 0.8333, 0.0689], ["N", 0.0, 0.0, 0.0689], ["N", 0.1667, 0.3333, 0.0689], ["N", 0.3333, 0.6667, 0.0689], ["N", 0.3333, 0.1667, 0.0689], ["N", 0.5, 0.5, 0.0689], ["N", 0.6667, 0.8333, 0.0689], ["N", 0.5, 0.0, 0.0689], ["N", 0.6667, 0.3333, 0.0689], ["N", 0.8333, 0.6667, 0.0689], ["N", 0.8333, 0.1667, 0.0689], ["Ga", 0.0, 0.5, 0.1106], ["Ga", 0.1667, 0.8333, 0.1106], ["Ga", 0.0, 0.0, 0.1106], ["Ga", 0.1667, 0.3333, 0.1106], ["Ga", 0.3333, 0.6667, 0.1106], ["Ga", 0.3333, 0.1667, 0.1106], ["Ga", 0.5, 0.5, 0.1106], ["Ga", 0.6667, 0.8333, 0.1106], ["Ga", 0.5, 0.0, 0.1106], ["Ga", 0.6667, 0.3333, 0.1106], ["Ga", 0.8333, 0.6667, 0.1106], ["Ga", 0.8333, 0.1667, 0.1106], ["N", 0.1667, 0.6667, 0.1242], ["N", 0.3333, 1.0, 0.1242], ["N", 0.1667, 0.1667, 0.1242], ["N", 0.3333, 0.5, 0.1242], ["N", 0.5, 0.8333, 0.1242], ["N", 0.5, 0.3333, 0.1242], ["N", 0.6667, 0.6667, 0.1242], ["N", 0.8333, 1.0, 0.1242], ["N", 0.6667, 0.1667, 0.1242], ["N", 0.8333, 0.5, 0.1242], ["N", 0.0, 0.8333, 0.1242], ["N", 1.0, 0.3333, 0.1242], ["Ga", 0.1667, 0.6667, 0.1659], ["Ga", 0.3333, 1.0, 0.1659], ["Ga", 0.1667, 0.1667, 0.1659], ["Ga", 0.3333, 0.5, 0.1659], ["Ga", 0.5, 0.8333, 0.1659], ["Ga", 0.5, 0.3333, 0.1659], ["Ga", 0.6667, 0.6667, 0.1659], ["Ga", 0.8333, 1.0, 0.1659], ["Ga", 0.6667, 0.1667, 0.1659], ["Ga", 0.8333, 0.5, 0.1659], ["Ga", 0.0, 0.8333, 0.1659], ["Ga", 1.0, 0.3333, 0.1659], ["N", 0.0, 0.5, 0.1795], ["N", 0.1667, 0.8333, 0.1795], ["N", 0.0, 0.0, 0.1795], ["N", 0.1667, 0.3333, 0.1795], ["N", 0.3333, 0.6667, 0.1795], ["N", 0.3333, 0.1667, 0.1795], ["N", 0.5, 0.5, 0.1795], ["N", 0.6667, 0.8333, 0.1795], ["N", 0.5, 0.0, 0.1795], ["N", 0.6667, 0.3333, 0.1795], ["N", 0.8333, 0.6667, 0.1795], ["N", 0.8333, 0.1667, 0.1795], ["Ga", 0.0, 0.5, 0.2212], ["Ga", 0.1667, 0.8333, 0.2212], ["Ga", 0.0, 0.0, 0.2212], ["Ga", 0.1667, 0.3333, 0.2212], ["Ga", 0.3333, 0.6667, 0.2212], ["Ga", 0.3333, 0.1667, 0.2212], ["Ga", 0.5, 0.5, 0.2212], ["Ga", 0.6667, 0.8333, 0.2212], ["Ga", 0.5, 0.0, 0.2212], ["Ga", 0.6667, 0.3333, 0.2212], ["Ga", 0.8333, 0.6667, 0.2212], ["Ga", 0.8333, 0.1667, 0.2212], ["N", 0.1667, 0.6667, 0.2348], ["N", 0.3333, 1.0, 0.2348], ["N", 0.1667, 0.1667, 0.2348], ["N", 0.3333, 0.5, 0.2348], ["N", 0.5, 0.8333, 0.2348], ["N", 0.5, 0.3333, 0.2348], ["N", 0.6667, 0.6667, 0.2348], ["N", 0.8333, 1.0, 0.2348], ["N", 0.6667, 0.1667, 0.2348], ["N", 0.8333, 0.5, 0.2348], ["N", 0.0, 0.8333, 0.2348], ["N", 1.0, 0.3333, 0.2348], ["H", 0.3333, 1.0, 0.2565], ["H", 0.1667, 0.1667, 0.2565], ["H", 0.3333, 0.5, 0.2565], ["H", 0.5, 0.8333, 0.2565], ["H", 0.6667, 0.6667, 0.2565], ["H", 0.6667, 0.1667, 0.2565], ["H", 0.8333, 0.5, 0.2565], ["H", 0.0, 0.8333, 0.2565], ["H", 1.0, 0.3333, 0.2565], ["O", 0.8346, 0.3508, 0.913], ["Mg", 0.64, 0.6629, 0.661], ["O", 0.9709, 0.341, 0.683], ["Si", 0.5962, 0.8931, 0.6575], ["O", 0.5275, 0.6743, 0.7297], ["O", 0.6835, 0.8554, 0.6345], ["Mg", 0.3457, 0.5441, 0.6595], ["Mg", 0.9421, 0.7833, 0.7619], ["O", 0.1386, 0.4816, 0.7884], ["O", 0.2903, 0.6242, 0.9613], ["O", 0.3722, 0.8281, 0.7761], ["O", 0.0959, 0.798, 0.7856], ["N", 0.0439, 0.7885, 0.6859], ["O", 0.5166, 0.7407, 0.6736], ["O", 0.9878, 0.4178, 0.8467], ["Si", 0.0139, 0.8106, 0.9434], ["Mg", 0.5924, 0.6496, 0.7668], ["O", 0.0901, 0.977, 0.9385], ["O", 0.0289, 0.2267, 0.917], ["Mg", 0.8313, 0.6783, 0.8823], ["N", 0.287, 0.4368, 0.7028], ["Mg", 0.165, 0.1833, 0.9364], ["Si", 0.8748, 0.687, 0.6983], ["O", 0.0859, 0.2629, 0.7515], ["Si", 0.7189, 0.3859, 0.8982], ["O", 0.2758, 0.493, 0.8606], ["O", 0.9144, 0.2257, 0.7925], ["O", 0.4197, 0.2576, 0.8607], ["O", 0.2431, 0.3642, 0.9587], ["O", 0.8526, 0.5034, 0.8143], ["O", 0.9636, 0.4031, 0.7469], ["O", 0.348, 0.0003, 0.8822], ["O", 0.0934, 0.1992, 0.6731], ["O", 0.5459, 0.9354, 0.8189], ["O", 0.5844, 0.4294, 0.8112], ["Mg", 0.7984, 0.3042, 0.8054], ["O", 0.2267, 0.905, 0.73], ["Mg", 0.5262, 0.3612, 0.6628], ["Si", 0.1761, 0.7799, 0.7068], ["Si", 0.0881, 0.1179, 0.7494], ["O", 0.8891, 0.1827, 0.6375], ["Mg", 0.2898, 0.325, 0.8586], ["Si", 0.2839, 0.5885, 0.8874], ["Mg", 0.1059, 0.4611, 0.7135], ["O", 0.6707, 0.1884, 0.8348], ["Si", 0.6103, 0.1785, 0.7514], ["O", 0.9446, 0.9753, 0.757], ["O", 0.3691, 0.5587, 0.9131], ["Si", 0.4599, 0.5117, 0.7179], ["Mg", 0.5971, 0.9064, 0.9376], ["O", 0.9615, 0.492, 0.6352], ["O", 0.8606, 0.7299, 0.9599], ["O", 0.6112, 0.2166, 0.6681], ["O", 0.9827, 0.097, 0.9651], ["O", 0.1605, 0.3896, 0.6369], ["Si", 0.4675, 0.0902, 0.6569], ["O", 0.4485, 0.1437, 0.7488], ["Si", 0.9815, 0.0671, 0.8485], ["Mg", 0.0154, 0.3429, 0.886], ["Mg", 0.1273, 0.9561, 0.8974], ["Mg", 0.4759, 0.3122, 0.775], ["O", 0.7791, 0.0136, 0.9207], ["N", 0.0504, 0.0241, 0.8193], ["O", 0.5834, 0.9833, 0.8737], ["Mg", 0.1742, 0.6711, 0.7704], ["O", 0.357, 0.2443, 0.6851], ["Si", 0.9295, 0.525, 0.8467], ["Si", 0.7387, 0.5683, 0.8121], ["Si", 0.0247, 0.2815, 0.657], ["O", 0.8899, 0.689, 0.6362], ["Mg", 0.6793, 0.6357, 0.9341], ["Mg", 0.5255, 0.2449, 0.8303], ["Si", 0.0246, 0.344, 0.7706], ["O", 0.0259, 0.6871, 0.853], ["O", 0.0761, 0.2317, 0.8578], ["O", 0.3541, 0.1249, 0.8072], ["Mg", 0.3303, 0.0924, 0.7125], ["O", 0.2579, 0.3027, 0.8157], ["Si", 0.4271, 0.9051, 0.8887], ["O", 0.2652, 0.744, 0.6825], ["Mg", 0.0146, 0.8119, 0.8242], ["Si", 0.838, 0.3609, 0.948], ["Si", 0.3572, 0.5295, 0.9478], ["Si", 0.3032, 0.8018, 0.65], ["Mg", 0.2881, 0.9645, 0.7715], ["O", 0.6815, 0.315, 0.7728], ["N", 0.6492, 0.9778, 0.9758], ["O", 0.6926, 0.4308, 0.6332], ["N", 0.5164, 0.578, 0.9604], ["Si", 0.5348, 0.9019, 0.785], ["O", 0.7016, 0.2417, 0.7232], ["O", 0.028, 0.9587, 0.6379], ["O", 0.7625, 0.6543, 0.7823], ["O", 0.7156, 0.7448, 0.9006], ["O", 0.0095, 0.752, 0.9114], ["N", 0.808, 0.0225, 0.8425], ["Si", 0.4103, 0.172, 0.889], ["O", 0.7882, 0.7648, 0.6903], ["O", 0.1647, 0.1347, 0.7191], ["Mg", 0.7794, 0.92, 0.8854], ["O", 0.6178, 0.0505, 0.7665], ["O", 0.6397, 0.8392, 0.7804], ["Si", 0.8463, 0.5249, 0.6472], ["O", 0.2854, 0.171, 0.9066], ["O", 0.7967, 0.6836, 0.8371], ["O", 0.4754, 0.4459, 0.7486], ["N", 0.1818, 0.8287, 0.6343], ["O", 0.128, 0.7843, 0.9613], ["O", 0.4246, 0.1697, 0.6326], ["O", 0.4892, 0.509, 0.6378], ["O", 0.5587, 0.5109, 0.6921], ["O", 0.8681, 0.6413, 0.7312], ["Si", 0.0486, 0.8349, 0.6505], ["O", 0.6968, 0.3409, 0.9616], ["Si", 0.9056, 0.1307, 0.9389], ["Mg", 0.8139, 0.4406, 0.7388], ["O", 0.6872, 0.9949, 0.6836], ["O", 0.4343, 0.8915, 0.922], ["Mg", 0.7594, 0.2009, 0.6869], ["O", 0.5714, 0.238, 0.8993], ["N", 0.482, 0.9474, 0.6411], ["O", 0.9804, 0.9661, 0.8745], ["O", 0.9775, 0.4972, 0.9597], ["O", 0.134, 0.6443, 0.7271], ["O", 0.2077, 0.1283, 0.7711], ["Mg", 0.8463, 0.0005, 0.7945], ["Mg", 0.142, 0.4022, 0.8272], ["Mg", 0.1425, 0.6399, 0.9375], ["O", 0.7862, 0.451, 0.867], ["O", 0.3508, 0.0006, 0.6796], ["O", 0.1328, 0.5372, 0.902], ["Mg", 0.6586, 0.8263, 0.7069], ["O", 0.8574, 0.2289, 0.9572], ["O", 0.3168, 0.6758, 0.6341], ["Si", 0.228, 0.2629, 0.6941], ["Si", 0.661, 0.0381, 0.8424], ["Si", 0.2134, 0.1445, 0.8066], ["O", 0.3457, 0.7481, 0.8756], ["O", 0.8222, 0.5332, 0.6812], ["O", 0.7172, 0.5118, 0.9128]]}, "structure_after_r2scan": {"lattice_angstrom": [[9.567, 5.524, 0.0], [-9.567, 5.524, 0.0], [0.0, 0.0, 46.973]], "sites_fractional": [["Ga", 0.9977, 0.4988, 0.597], ["Ga", 0.1675, 0.8305, 0.5952], ["Ga", 0.0023, 0.9949, 0.6004], ["Ga", 0.1663, 0.3393, 0.5987], ["Ga", 0.3297, 0.6671, 0.5962], ["Ga", 0.3399, 0.1628, 0.5973], ["Ga", 0.4961, 0.4988, 0.5987], ["Ga", 0.67, 0.8354, 0.5956], ["Ga", 0.4991, 0.9923, 0.5976], ["Ga", 0.6643, 0.339, 0.5966], ["Ga", 0.8379, 0.6689, 0.5942], ["Ga", 0.84, 0.1684, 0.5985], ["N", 0.1628, 0.662, 0.5822], ["N", 0.3366, 0.9968, 0.5826], ["N", 0.1694, 0.168, 0.5873], ["N", 0.3322, 0.5012, 0.5839], ["N", 0.501, 0.8307, 0.5827], ["N", 0.4977, 0.3352, 0.583], ["N", 0.6673, 0.6653, 0.5844], ["N", 0.8399, 0.0019, 0.5842], ["N", 0.6677, 0.1673, 0.5865], ["N", 0.8335, 0.5006, 0.582], ["N", 0.0026, 0.8349, 0.5823], ["N", 0.0002, 0.3343, 0.5833], ["Ga", 0.1657, 0.6656, 0.5415], ["Ga", 0.3341, 0.9998, 0.5416], ["Ga", 0.1667, 0.1668, 0.5436], ["Ga", 0.333, 0.4999, 0.5424], ["Ga", 0.4997, 0.833, 0.5416], ["Ga", 0.4996, 0.334, 0.542], ["Ga", 0.666, 0.6658, 0.5422], ["Ga", 0.8354, 0.0009, 0.5426], ["Ga", 0.667, 0.1667, 0.5431], ["Ga", 0.8339, 0.5, 0.5412], ["Ga", 0.0007, 0.8343, 0.5414], ["Ga", 0.0002, 0.3338, 0.5421], ["N", 0.0, 0.5, 0.5284], ["N", 0.1667, 0.8333, 0.5284], ["N", 0.0, 0.0, 0.5284], ["N", 0.1667, 0.3333, 0.5284], ["N", 0.3333, 0.6667, 0.5284], ["N", 0.3333, 0.1667, 0.5284], ["N", 0.5, 0.5, 0.5284], ["N", 0.6667, 0.8333, 0.5284], ["N", 0.5, 0.0, 0.5284], ["N", 0.6667, 0.3333, 0.5284], ["N", 0.8333, 0.6667, 0.5284], ["N", 0.8333, 0.1667, 0.5284], ["Ga", 0.0, 0.5, 0.4867], ["Ga", 0.1667, 0.8333, 0.4867], ["Ga", 0.0, 0.0, 0.4867], ["Ga", 0.1667, 0.3333, 0.4867], ["Ga", 0.3333, 0.6667, 0.4867], ["Ga", 0.3333, 0.1667, 0.4867], ["Ga", 0.5, 0.5, 0.4867], ["Ga", 0.6667, 0.8333, 0.4867], ["Ga", 0.5, 0.0, 0.4867], ["Ga", 0.6667, 0.3333, 0.4867], ["Ga", 0.8333, 0.6667, 0.4867], ["Ga", 0.8333, 0.1667, 0.4867], ["N", 0.1667, 0.6667, 0.4731], ["N", 0.3333, 1.0, 0.4731], ["N", 0.1667, 0.1667, 0.4731], ["N", 0.3333, 0.5, 0.4731], ["N", 0.5, 0.8333, 0.4731], ["N", 0.5, 0.3333, 0.4731], ["N", 0.6667, 0.6667, 0.4731], ["N", 0.8333, 1.0, 0.4731], ["N", 0.6667, 0.1667, 0.4731], ["N", 0.8333, 0.5, 0.4731], ["N", 0.0, 0.8333, 0.4731], ["N", 1.0, 0.3333, 0.4731], ["Ga", 0.1667, 0.6667, 0.4314], ["Ga", 0.3333, 1.0, 0.4314], ["Ga", 0.1667, 0.1667, 0.4314], ["Ga", 0.3333, 0.5, 0.4314], ["Ga", 0.5, 0.8333, 0.4314], ["Ga", 0.5, 0.3333, 0.4314], ["Ga", 0.6667, 0.6667, 0.4314], ["Ga", 0.8333, 1.0, 0.4314], ["Ga", 0.6667, 0.1667, 0.4314], ["Ga", 0.8333, 0.5, 0.4314], ["Ga", 0.0, 0.8333, 0.4314], ["Ga", 1.0, 0.3333, 0.4314], ["N", 0.0, 0.5, 0.4178], ["N", 0.1667, 0.8333, 0.4178], ["N", 0.0, 0.0, 0.4178], ["N", 0.1667, 0.3333, 0.4178], ["N", 0.3333, 0.6667, 0.4178], ["N", 0.3333, 0.1667, 0.4178], ["N", 0.5, 0.5, 0.4178], ["N", 0.6667, 0.8333, 0.4178], ["N", 0.5, 0.0, 0.4178], ["N", 0.6667, 0.3333, 0.4178], ["N", 0.8333, 0.6667, 0.4178], ["N", 0.8333, 0.1667, 0.4178], ["Ga", 0.0, 0.5, 0.3761], ["Ga", 0.1667, 0.8333, 0.3761], ["Ga", 0.0, 0.0, 0.3761], ["Ga", 0.1667, 0.3333, 0.3761], ["Ga", 0.3333, 0.6667, 0.3761], ["Ga", 0.3333, 0.1667, 0.3761], ["Ga", 0.5, 0.5, 0.3761], ["Ga", 0.6667, 0.8333, 0.3761], ["Ga", 0.5, 0.0, 0.3761], ["Ga", 0.6667, 0.3333, 0.3761], ["Ga", 0.8333, 0.6667, 0.3761], ["Ga", 0.8333, 0.1667, 0.3761], ["N", 0.1667, 0.6667, 0.3625], ["N", 0.3333, 1.0, 0.3625], ["N", 0.1667, 0.1667, 0.3625], ["N", 0.3333, 0.5, 0.3625], ["N", 0.5, 0.8333, 0.3625], ["N", 0.5, 0.3333, 0.3625], ["N", 0.6667, 0.6667, 0.3625], ["N", 0.8333, 1.0, 0.3625], ["N", 0.6667, 0.1667, 0.3625], ["N", 0.8333, 0.5, 0.3625], ["N", 0.0, 0.8333, 0.3625], ["N", 1.0, 0.3333, 0.3625], ["H", 0.3333, 1.0, 0.3408], ["H", 0.1667, 0.1667, 0.3408], ["H", 0.3333, 0.5, 0.3408], ["H", 0.5, 0.8333, 0.3408], ["H", 0.6667, 0.6667, 0.3408], ["H", 0.6667, 0.1667, 0.3408], ["H", 0.8333, 0.5, 0.3408], ["H", 0.0, 0.8333, 0.3408], ["H", 1.0, 0.3333, 0.3408], ["Ga", 0.9949, 0.4965, 0.0008], ["Ga", 0.1649, 0.8301, 0.9992], ["Ga", 0.9939, 0.0088, 0.999], ["Ga", 0.1695, 0.335, 0.9986], ["Ga", 0.3245, 0.6577, 0.0015], ["Ga", 0.3379, 0.1666, 0.006], ["Ga", 0.5029, 0.5134, 0.9986], ["Ga", 0.6589, 0.8398, 0.0007], ["Ga", 0.5204, 0.9912, 0.9977], ["Ga", 0.6681, 0.3368, 0.0011], ["Ga", 0.835, 0.6752, 0.0005], ["Ga", 0.8137, 0.1402, 0.9959], ["N", 0.1602, 0.6639, 0.0137], ["N", 0.3407, 0.9974, 0.0099], ["N", 0.1691, 0.1668, 0.0124], ["N", 0.3304, 0.496, 0.0149], ["N", 0.4832, 0.8182, 0.0164], ["N", 0.5009, 0.3398, 0.0126], ["N", 0.6704, 0.6747, 0.0139], ["N", 0.8343, 0.9967, 0.0164], ["N", 0.6667, 0.171, 0.0139], ["N", 0.8335, 0.5069, 0.0141], ["N", 0.0055, 0.8439, 0.0124], ["N", 0.9969, 0.3275, 0.0112], ["Ga", 0.1662, 0.6658, 0.0552], ["Ga", 0.3353, 0.9972, 0.0546], ["Ga", 0.1646, 0.1668, 0.0553], ["Ga", 0.333, 0.4997, 0.0554], ["Ga", 0.4982, 0.8313, 0.0563], ["Ga", 0.5022, 0.3367, 0.0554], ["Ga", 0.6674, 0.6687, 0.055], ["Ga", 0.8332, 0.0001, 0.0561], ["Ga", 0.6677, 0.1668, 0.0547], ["Ga", 0.834, 0.5015, 0.0554], ["Ga", 0.0003, 0.8354, 0.0545], ["Ga", 0.9988, 0.3312, 0.0535], ["N", 0.0, 0.5, 0.0689], ["N", 0.1667, 0.8333, 0.0689], ["N", 0.0, 0.0, 0.0689], ["N", 0.1667, 0.3333, 0.0689], ["N", 0.3333, 0.6667, 0.0689], ["N", 0.3333, 0.1667, 0.0689], ["N", 0.5, 0.5, 0.0689], ["N", 0.6667, 0.8333, 0.0689], ["N", 0.5, 0.0, 0.0689], ["N", 0.6667, 0.3333, 0.0689], ["N", 0.8333, 0.6667, 0.0689], ["N", 0.8333, 0.1667, 0.0689], ["Ga", 0.0, 0.5, 0.1106], ["Ga", 0.1667, 0.8333, 0.1106], ["Ga", 0.0, 0.0, 0.1106], ["Ga", 0.1667, 0.3333, 0.1106], ["Ga", 0.3333, 0.6667, 0.1106], ["Ga", 0.3333, 0.1667, 0.1106], ["Ga", 0.5, 0.5, 0.1106], ["Ga", 0.6667, 0.8333, 0.1106], ["Ga", 0.5, 0.0, 0.1106], ["Ga", 0.6667, 0.3333, 0.1106], ["Ga", 0.8333, 0.6667, 0.1106], ["Ga", 0.8333, 0.1667, 0.1106], ["N", 0.1667, 0.6667, 0.1242], ["N", 0.3333, 1.0, 0.1242], ["N", 0.1667, 0.1667, 0.1242], ["N", 0.3333, 0.5, 0.1242], ["N", 0.5, 0.8333, 0.1242], ["N", 0.5, 0.3333, 0.1242], ["N", 0.6667, 0.6667, 0.1242], ["N", 0.8333, 1.0, 0.1242], ["N", 0.6667, 0.1667, 0.1242], ["N", 0.8333, 0.5, 0.1242], ["N", 0.0, 0.8333, 0.1242], ["N", 1.0, 0.3333, 0.1242], ["Ga", 0.1667, 0.6667, 0.1659], ["Ga", 0.3333, 1.0, 0.1659], ["Ga", 0.1667, 0.1667, 0.1659], ["Ga", 0.3333, 0.5, 0.1659], ["Ga", 0.5, 0.8333, 0.1659], ["Ga", 0.5, 0.3333, 0.1659], ["Ga", 0.6667, 0.6667, 0.1659], ["Ga", 0.8333, 1.0, 0.1659], ["Ga", 0.6667, 0.1667, 0.1659], ["Ga", 0.8333, 0.5, 0.1659], ["Ga", 0.0, 0.8333, 0.1659], ["Ga", 1.0, 0.3333, 0.1659], ["N", 0.0, 0.5, 0.1795], ["N", 0.1667, 0.8333, 0.1795], ["N", 0.0, 0.0, 0.1795], ["N", 0.1667, 0.3333, 0.1795], ["N", 0.3333, 0.6667, 0.1795], ["N", 0.3333, 0.1667, 0.1795], ["N", 0.5, 0.5, 0.1795], ["N", 0.6667, 0.8333, 0.1795], ["N", 0.5, 0.0, 0.1795], ["N", 0.6667, 0.3333, 0.1795], ["N", 0.8333, 0.6667, 0.1795], ["N", 0.8333, 0.1667, 0.1795], ["Ga", 0.0, 0.5, 0.2212], ["Ga", 0.1667, 0.8333, 0.2212], ["Ga", 0.0, 0.0, 0.2212], ["Ga", 0.1667, 0.3333, 0.2212], ["Ga", 0.3333, 0.6667, 0.2212], ["Ga", 0.3333, 0.1667, 0.2212], ["Ga", 0.5, 0.5, 0.2212], ["Ga", 0.6667, 0.8333, 0.2212], ["Ga", 0.5, 0.0, 0.2212], ["Ga", 0.6667, 0.3333, 0.2212], ["Ga", 0.8333, 0.6667, 0.2212], ["Ga", 0.8333, 0.1667, 0.2212], ["N", 0.1667, 0.6667, 0.2348], ["N", 0.3333, 1.0, 0.2348], ["N", 0.1667, 0.1667, 0.2348], ["N", 0.3333, 0.5, 0.2348], ["N", 0.5, 0.8333, 0.2348], ["N", 0.5, 0.3333, 0.2348], ["N", 0.6667, 0.6667, 0.2348], ["N", 0.8333, 1.0, 0.2348], ["N", 0.6667, 0.1667, 0.2348], ["N", 0.8333, 0.5, 0.2348], ["N", 0.0, 0.8333, 0.2348], ["N", 1.0, 0.3333, 0.2348], ["H", 0.3333, 1.0, 0.2565], ["H", 0.1667, 0.1667, 0.2565], ["H", 0.3333, 0.5, 0.2565], ["H", 0.5, 0.8333, 0.2565], ["H", 0.6667, 0.6667, 0.2565], ["H", 0.6667, 0.1667, 0.2565], ["H", 0.8333, 0.5, 0.2565], ["H", 0.0, 0.8333, 0.2565], ["H", 1.0, 0.3333, 0.2565], ["O", 0.8217, 0.3698, 0.9136], ["Mg", 0.6225, 0.6508, 0.6613], ["O", 0.9575, 0.329, 0.6828], ["Si", 0.5878, 0.8856, 0.6571], ["O", 0.507, 0.6568, 0.7289], ["O", 0.6732, 0.8436, 0.6346], ["Mg", 0.329, 0.5396, 0.6596], ["Mg", 0.9187, 0.7656, 0.7624], ["O", 0.1188, 0.4633, 0.788], ["O", 0.2839, 0.6134, 0.9621], ["O", 0.3482, 0.8102, 0.7742], ["O", 0.0753, 0.7782, 0.7849], ["N", 0.0241, 0.774, 0.6858], ["O", 0.5034, 0.7339, 0.6734], ["O", 0.9706, 0.4042, 0.8466], ["Si", 0.0027, 0.8051, 0.9446], ["Mg", 0.5723, 0.6311, 0.7659], ["O", 0.0682, 0.9725, 0.9434], ["O", 0.034, 0.2377, 0.918], ["Mg", 0.8142, 0.7008, 0.8818], ["N", 0.2689, 0.4188, 0.7026], ["Mg", 0.1578, 0.1813, 0.9381], ["Si", 0.8551, 0.6736, 0.6984], ["O", 0.0701, 0.2455, 0.7518], ["Si", 0.6992, 0.3863, 0.8968], ["O", 0.2446, 0.463, 0.8629], ["O", 0.8942, 0.2094, 0.7919], ["O", 0.3932, 0.2279, 0.8611], ["O", 0.2446, 0.3576, 0.9602], ["O", 0.8315, 0.4895, 0.8139], ["O", 0.9435, 0.383, 0.7464], ["O", 0.3586, 0.9884, 0.8836], ["O", 0.0775, 0.1855, 0.6719], ["O", 0.5194, 0.9088, 0.8177], ["O", 0.5623, 0.4116, 0.8114], ["Mg", 0.7765, 0.289, 0.8037], ["O", 0.2083, 0.8877, 0.7286], ["Mg", 0.5086, 0.3496, 0.6622], ["Si", 0.1509, 0.7573, 0.7069], ["Si", 0.0673, 0.0984, 0.7486], ["O", 0.8765, 0.1758, 0.6369], ["Mg", 0.2664, 0.2993, 0.8572], ["Si", 0.2746, 0.5752, 0.8883], ["Mg", 0.0894, 0.4439, 0.7136], ["O", 0.6473, 0.1642, 0.832], ["Si", 0.5898, 0.1616, 0.7503], ["O", 0.92, 0.9585, 0.7562], ["O", 0.3579, 0.5408, 0.9137], ["Si", 0.4408, 0.4944, 0.7175], ["Mg", 0.6155, 0.8743, 0.9353], ["O", 0.9496, 0.4836, 0.6354], ["O", 0.8507, 0.7133, 0.9609], ["O", 0.6001, 0.2111, 0.669], ["O", 0.9688, 0.1078, 0.9662], ["O", 0.1492, 0.3834, 0.637], ["Si", 0.4643, 0.0854, 0.6555], ["O", 0.4286, 0.1259, 0.7468], ["Si", 0.9566, 0.0409, 0.8464], ["Mg", 0.021, 0.3403, 0.8842], ["Mg", 0.0877, 0.9568, 0.8995], ["Mg", 0.4612, 0.2961, 0.7745], ["O", 0.7791, 0.0393, 0.9179], ["N", 0.0424, 0.0002, 0.8208], ["O", 0.5831, 0.9652, 0.872], ["Mg", 0.1507, 0.652, 0.7705], ["O", 0.3372, 0.2235, 0.6841], ["Si", 0.9018, 0.5032, 0.8469], ["Si", 0.715, 0.5521, 0.8128], ["Si", 0.012, 0.2721, 0.6565], ["O", 0.8774, 0.6793, 0.6361], ["Mg", 0.6721, 0.6286, 0.9351], ["Mg", 0.5074, 0.2282, 0.8305], ["Si", 0.006, 0.3259, 0.7701], ["O", 0.9949, 0.6647, 0.8543], ["O", 0.0506, 0.2036, 0.8574], ["O", 0.3422, 0.1148, 0.8054], ["Mg", 0.3113, 0.0705, 0.7103], ["O", 0.2332, 0.281, 0.8148], ["Si", 0.4309, 0.8893, 0.8894], ["O", 0.2442, 0.7269, 0.683], ["Mg", 0.0015, 0.7911, 0.8238], ["Si", 0.8286, 0.371, 0.948], ["Si", 0.3537, 0.5218, 0.9484], ["Si", 0.2954, 0.808, 0.6523], ["Mg", 0.2661, 0.9471, 0.7696], ["O", 0.6594, 0.2994, 0.7716], ["N", 0.6538, 0.9702, 0.974], ["O", 0.6803, 0.4212, 0.6328], ["N", 0.5129, 0.5749, 0.9614], ["Si", 0.5094, 0.8822, 0.7834], ["O", 0.6863, 0.2234, 0.7228], ["O", 0.0096, 0.9478, 0.638], ["O", 0.7411, 0.6408, 0.7833], ["O", 0.689, 0.7684, 0.9085], ["O", 0.9865, 0.759, 0.9115], ["N", 0.7884, 0.0016, 0.8375], ["Si", 0.3941, 0.1505, 0.8901], ["O", 0.7687, 0.7515, 0.6907], ["O", 0.1432, 0.116, 0.7181], ["Mg", 0.7482, 0.9258, 0.8841], ["O", 0.5962, 0.0346, 0.7664], ["O", 0.6146, 0.821, 0.7779], ["Si", 0.833, 0.5151, 0.6471], ["O", 0.2626, 0.1408, 0.9075], ["O", 0.7664, 0.6635, 0.8385], ["O", 0.4574, 0.4288, 0.7481], ["N", 0.1697, 0.8243, 0.6348], ["O", 0.1251, 0.7831, 0.9602], ["O", 0.4167, 0.1654, 0.6325], ["O", 0.4742, 0.5001, 0.6375], ["O", 0.5401, 0.495, 0.6917], ["O", 0.8473, 0.6263, 0.7311], ["Si", 0.0329, 0.8252, 0.6505], ["O", 0.6905, 0.357, 0.9621], ["Si", 0.9006, 0.1444, 0.9381], ["Mg", 0.7963, 0.4242, 0.7377], ["O", 0.6767, 0.9857, 0.6834], ["O", 0.4477, 0.8707, 0.9221], ["Mg", 0.7483, 0.1901, 0.6868], ["O", 0.5522, 0.2411, 0.9026], ["N", 0.4813, 0.9466, 0.6399], ["O", 0.9365, 0.9364, 0.874], ["O", 0.9723, 0.501, 0.9604], ["O", 0.1076, 0.623, 0.7273], ["O", 0.1817, 0.0993, 0.7705], ["Mg", 0.8136, 0.983, 0.7914], ["Mg", 0.1148, 0.3766, 0.8262], ["Mg", 0.1428, 0.6343, 0.9387], ["O", 0.751, 0.4096, 0.864], ["O", 0.3431, 0.9794, 0.6766], ["O", 0.1269, 0.5355, 0.903], ["Mg", 0.6402, 0.8151, 0.7074], ["O", 0.8448, 0.2366, 0.9565], ["O", 0.3082, 0.6795, 0.6349], ["Si", 0.2097, 0.2457, 0.6935], ["Si", 0.6425, 0.0169, 0.8391], ["Si", 0.1962, 0.1239, 0.8059], ["O", 0.3465, 0.7329, 0.8753], ["O", 0.8046, 0.5211, 0.6809], ["O", 0.6985, 0.5239, 0.9056]]}, "definitions": "The barrier for holes is the channel's valence edge less the insulator's, and that for electrons is the insulator's conduction edge less the channel's. By our own rule, the glass's valence edge passes over one filled level for every 20 anions, which in oxides usually puts it 0.2 to 0.7 eV under the highest, and with nitrogen can put it further. Its conduction edge passes over up to as many empty levels that are spread over fewer than ten atoms.", "run_times": ["r²SCAN and HSE06 on the channel's crystal (4 atoms): 11 s on 16 vCPUs (Intel Xeon).", "melt, quench and vibrations of the glass with PET-MAD, 6 runs (126 atoms): 2,773 to 2,915 s each on 4 vCPUs (AMD EPYC).", "r²SCAN relaxation of the glass in the DFT code, 6 runs (126 atoms): 111 to 414 s each on 16 vCPUs (AMD EPYC).", "levels of the glass in the DFT code, once with HSE06 and twice with dielectric-dependent PBE0, 6 runs (126 atoms): 285 to 457 s each on 16 vCPUs (AMD EPYC).", "melt and quench of the insulator on the channel with PET-MAD, 10 runs (308 atoms): 1,350 to 2,013 s each on 16 vCPUs (AMD EPYC).", "r²SCAN relaxation of the stack in the DFT code, 10 runs (398 atoms): 383 to 1,468 s each on 16 vCPUs (Intel Xeon)."]}